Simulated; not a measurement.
{"formula": "C7H11NO4", "space_group": "P2_1", "property": "orbital make-up of the electronic states", "method": {"name": "r²SCAN+rVV10, with Löwdin's projections of the states", "program": "our DFT code", "known_error": "In our tests on 61 crystals, our DFT code and VASP agreed within 0.05 eV on a centre and 1 point on a share nine times in ten, but another choice of orbitals often changes a share by 10 to 60% of itself, and typically moves a centre by 0.1 eV, or by 0.3 for an early metal's d and 0.7 for a metal's p."}, "notes": ["Our DFT code projects the states on free atoms' orbitals, made orthogonal by Löwdin's method, and our own script averages over energy, so counts and shares are approximate.", "A shell's centre is the mean energy of the middle 80% of its filled states, over all its element's atoms, and its marks are the means around their 10% and 90% points. Its count includes its share of the bonds, so a formally empty shell has one too.", "Energies are from the valence-band top, and states are counted down to −12 eV. A shell may have gaps between its marks, so its centre is a mean and needn't be a level. Weight in a distant band can pull a mark far out, and the centre too.", "The shares of the highest filled and the lowest empty state are means over any states that are degenerate with them. Those within 0.3 eV can differ, since a flatter band nearby can outweigh that state.", "The rest of the states lies in shells that aren't named, such as most elements' outer s, or in no orbital, as between the atoms.", "The remaining notes are on the crystal's structure and ground state.", "In a crystal of molecules, the gap in r²SCAN+rVV10 was typically 35 to 45% narrower than by G₀W₀ in our tests."], "caution": "Some of these results are doubtful; see the notes after them.", "values": {"filled_shells": {"C 2p": {"electrons_per_atom": 2.6, "centre_eV": -5.06, "lower_mark_eV": -8.8, "upper_mark_eV": -1.7}, "H 1s": {"electrons_per_atom": 0.6, "centre_eV": -5.32, "lower_mark_eV": -9.5, "upper_mark_eV": -1.4}, "O 2p": {"electrons_per_atom": 4.7, "centre_eV": -3.42, "lower_mark_eV": -7.9, "upper_mark_eV": -0.4}, "N 2p": {"electrons_per_atom": 3.4, "centre_eV": -4.72, "lower_mark_eV": -10.1, "upper_mark_eV": -0.3}}, "shares_within_0.3_eV_of_the_valence_band_top_percent": {"O 2p": 56, "C 2p": 16, "N 2p": 16, "H 1s": 8, "the rest": 3}, "shares_within_0.3_eV_of_the_conduction_band_bottom_percent": {"C 2p": 50, "O 2p": 19, "N 2p": 13, "H 1s": 10, "the rest": 8}, "shares_of_the_highest_filled_state_percent": {"O 2p": 54, "N 2p": 17, "C 2p": 17, "H 1s": 9, "the rest": 3}, "shares_of_the_lowest_empty_state_percent": {"C 2p": 50, "O 2p": 18, "N 2p": 13, "H 1s": 11, "the rest": 8}}, "structure": {"cell": {"a": 4.596, "b": 14.447, "c": 5.413, "beta": 98.86}, "sites": [["C", "2a", 0.0196, 0, 0.1119], ["C", "2a", 0.0306, 0.7065, 0.3645], ["C", "2a", 0.0753, 0.4145, 0.0478], ["C", "2a", 0.0972, 0.2396, 0.8982], ["C", "2a", 0.1527, 0.3436, 0.8595], ["C", "2a", 0.1745, 0.9607, 0.3607], ["C", "2a", 0.2002, 0.7922, 0.4717], ["H", "2a", 0.0773, 0.7327, 0.9843], ["H", "2a", 0.1141, 0.8891, 0.8718], ["H", "2a", 0.1215, 1.0006, 0.5195], ["H", "2a", 0.1655, 0.0453, 0.0268], ["H", "2a", 0.1538, 0.195, 0.5306], ["H", "2a", 0.233, 0.6013, 0.534], ["H", "2a", 0.2546, 0.4292, 0.1988], ["H", "2a", 0.3148, 0.585, 0.989], ["H", "2a", 0.3781, 0.3527, 0.8207], ["H", "2a", 0.4133, 0.9601, 0.369], ["H", "2a", 0.4371, 0.219, 0.153], ["O", "2a", 0.2064, 0.6271, 0.3645], ["O", "2a", 0.2308, 0.5521, 0.8378], ["O", "2a", 0.3484, 0.1888, 0.996], ["O", "2a", 0.4249, 0.7947, 0.6296], ["N", "2a", 0.0634, 0.8661, 0.3609]], "relaxed_in": "r²SCAN+rVV10", "starting_structure": "a measured one from the Crystallography Open Database"}, "ground_state": {"method": "r²SCAN+rVV10", "program": "our DFT code", "energy_above_hull_meV_per_atom": 184, "magnetic_order": "none"}, "notes_on_the_results": {"notes": ["What a shell has below the lowest energy that is counted, as in the 2s bands of N, O and F, is left out, so its count can be short. That limit may run through a band here, so the marks and centres of N 2p may depend on it."]}, "run_times": {"this_property": ["Our DFT code, r²SCAN+rVV10 single point with density of states (46 atoms, 90 k-points, 528-point k-mesh for the density of states): 4.4 min on 16 vCPUs (Intel Xeon)."]}}